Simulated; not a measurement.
{"property": "how strain changes a point defect's energies", "host": "B2 RuAl", "formula": "RuAl", "defect": "Sn on a site of Ru", "symbol": "Sn_Ru", "method": "Plane-wave PAW DFT, in a supercell of 128 sites with 6×6×6 k-points, Methfessel–Paxton smearing of 0.2 eV and the defect's own symmetry, at 0 K and without vibrations, dispersion or spin–orbit coupling. It started on that site and was rattled and relaxed, and no other site was searched. PBEsol relaxed the atoms to 0.005 eV/Å without strain, and to 0.01 at each strain of the series. r²SCAN and RPBE each moved the atoms again, without strain. Each method has its own lattice and elastic constants, and its cutoff's middle is 390 eV in PBEsol, 450 eV in r²SCAN and 390 eV in RPBE. Each relaxed cell was searched for lower electronic states of that symmetry. A strained one starts from the unstrained structure and magnetic order, so another form may come lower under strain. Dipoles come from the stress less the perfect supercell's, averaged over the defect's own symmetry.", "known_error": "On about 4×4×4 k-points the main method (PBEsol, or RPBE in Fe, Co and Ni) missed 63 measured volumes of solutes and vacancies in elemental metals by just over 25% of their mean size on average, with every clear sign right, which narrowly fails a mark that was set beforehand. It was worst in iron and for both vacancies that were checked, whose contractions came out about twice the measured ones. No compound was checked. The series' departures from straight lines depend on the k-mesh, and are unsure.", "definitions": "Strain and stress are positive in tension. The conventional cell's a lies along x and its b in the plane of x and y, and tensors are listed as xx, yy, zz, yz, xz and xy. The elastic dipole is minus the formation energy's slope in the strain, with the atoms' chemical potentials fixed. The relaxation volume is that energy's slope in the pressure, where 1 Å³ is 6.24 meV/GPa. It's the crystal's change of volume at a fixed number of sites. An atom's listed neighbours are only its nearest, and may leave out bonds that are over about a tenth longer. Under biaxial strain the crystal is a film on the named plane with a free face, and under uniaxial stress a bar along the named direction with free sides, both by linear elasticity.", "notes": [], "host_crystal": {"space_group": "Pm-3m", "a_b_c_Å": {"PBEsol": [2.976, 2.976, 2.976], "r²SCAN": [2.983, 2.983, 2.983], "RPBE": [3.021, 3.021, 3.021]}, "volume_per_atom_Å3": {"PBEsol": 13.18, "r²SCAN": 13.27, "RPBE": 13.79}, "bulk_modulus_GPa": {"PBEsol": 219, "r²SCAN": 221, "RPBE": 194}, "elastic_constants_in_PBEsol_GPa": {"C11": 337, "C12": 160, "C44": 136}}, "structure_in_PBEsol": {"point_group_within_0.04_Å": "m-3m", "in_words": "One Sn has 8 Al at 2.78 Å and 6 Ru at 2.90 Å, and lies on a site of Ru, which in the perfect crystal has 8 neighbours at a mean 2.58 Å.", "nearest_atoms_Å": ["Sn 0.00 0.00 0.00", "Al 1.60 1.60 1.60", "Al -1.60 1.60 1.60", "Al 1.60 1.60 -1.60", "Al -1.60 1.60 -1.60", "Al -1.60 -1.60 1.60", "Al 1.60 -1.60 1.60", "Al -1.60 -1.60 -1.60", "Al 1.60 -1.60 -1.60", "Ru 0.00 0.00 2.90", "Ru 2.90 0.00 0.00", "Ru -2.90 0.00 0.00", "Ru 0.00 0.00 -2.90", "Ru 0.00 2.90 0.00", "Ru 0.00 -2.90 0.00"]}, "Bader_charges_and_volumes_in_PBEsol": "Sn -0.45 e and 19.5 Å³; the perfect host's Al +1.95 e and 5.3 Å³; the perfect host's Ru -1.95 e and 21.1 Å³", "elastic_dipole_eV": {"PBEsol": [11.6, 11.6, 11.6, 0.0, 0.0, 0.0], "r²SCAN": [11.7, 11.7, 11.7, 0.0, 0.0, 0.0], "RPBE": [11.1, 11.1, 11.1, 0.0, 0.0, 0.0]}, "relaxation_volume_Å3": {"PBEsol": 8.4, "r²SCAN": 8.5, "RPBE": 9.2}, "slopes_of_the_formation_energy": {"meV_per_%_of_biaxial_strain": {"(0 0 1)": {"PBEsol": -121, "r²SCAN": -126, "RPBE": -118}}, "meV_per_%_of_strain_under_uniaxial_stress": {"[1 0 0]": {"PBEsol": -41, "r²SCAN": -43, "RPBE": -40}}}, "agreement_of_the_methods": "Each of the defect's volumes and slopes has 3 methods. Of the 3 that aren't close to zero, they agree on every sign, and their range is a median 7% of the largest size.", "series_in_PBEsol": {"hydrostatic_pressure": {"volume_change_%": [-1.5, 0.0, 1.5], "pressure_GPa": [3.41, 0.0, -3.17], "defect": {"change_in_formation_energy_meV": [174, 0, -172], "mean_distance_from_Sn_to_its_8_nearest_Al_Å": [2.759, 2.776, 2.794]}}, "biaxial_strain_on_(0 0 1)": {"strain_%": [-2.0, -1.0, 0.0, 1.0, 2.0], "stress_GPa": [-7.35, -3.56, 0.0, 3.35, 6.53], "volume_change_per_unit_strain": 1.05, "defect": {"change_in_formation_energy_meV": [243, 121, 0, -120, -235], "mean_distance_from_Sn_to_its_8_nearest_Al_Å": [2.75, 2.764, 2.776, 2.788, 2.801]}}, "uniaxial_stress_along_[1 0 0]": {"strain_%": [-1.0, 0.0, 1.0], "stress_GPa": [-2.4, 0.0, 2.28], "volume_change_per_unit_strain": 0.36, "defect": {"change_in_formation_energy_meV": [41, 0, -41], "mean_distance_from_Sn_to_its_8_nearest_Al_Å": [2.772, 2.776, 2.78]}}}, "run_times": ["PBEsol relaxation, in the DFT code (128 atoms): 32 s on 32 vCPUs (Intel Xeon).", "PBEsol relaxation and search for lower states of the perfect supercell, in the DFT code (128 atoms): 69 s on 32 vCPUs (AMD EPYC).", "PBEsol relaxation and search for lower states, in the DFT code (128 atoms): 199 s on 32 vCPUs (AMD EPYC).", "PBEsol relaxations and searches for lower states under strain of the perfect supercell, in the DFT code, 3 runs (128 atoms): 167 to 805 s each on 32 vCPUs (AMD EPYC).", "PBEsol relaxations and searches for lower states under strain, in the DFT code, 3 runs (128 atoms): 687 to 2,119 s each on 32 vCPUs (Intel Xeon).", "r²SCAN relaxation and search for lower states of the perfect supercell, in the DFT code (128 atoms): 114 s on 32 vCPUs (AMD EPYC).", "r²SCAN relaxation and search for lower states, in the DFT code (128 atoms): 744 s on 32 vCPUs (Intel Xeon).", "RPBE relaxation and search for lower states of the perfect supercell, in the DFT code (128 atoms): 80 s on 32 vCPUs (AMD EPYC).", "RPBE relaxation and search for lower states, in the DFT code (128 atoms): 361 s on 32 vCPUs (AMD EPYC)."]}